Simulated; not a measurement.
{"material": "amorphous TaYO₄ on monolayer WSe₂", "family": "amorphous insulators on monolayer channels", "design": {"channel": "WSe2", "host": "Y", "guest": "Ta", "share": 0.5, "nitrogen": 0}, "what": "one cell of amorphous TaYO₄", "formula": "Ta16Y16O64", "method": "Quenched from the melt with the learned potential PET-MAD, which also gave the vibrations, and relaxed with its cell in r²SCAN (our DFT code). The gap with vibrations is from one snapshot, so its difference from the gap at rest is noisy. A gap is at Γ. It passes over one filled level for every 20 anions, and up to as many empty ones that are spread over fewer than ten atoms. The optical permittivity is from r²SCAN in VASP.", "check_against_measurements": {"summary": "This method failed its check, against 20 barriers for holes by photoemission on MoS₂ and WS₂ of one or more layers. A change of insulator was 1.31 eV off (root mean square), where 0.5 was allowed and predicting no change gives 1.28. The values were 1.0 eV off, and the worst, one each of TiO₂ and ZnO, 2.5 eV. Three changes of channel on silica were 0.95 eV off, against 0.57. Six conduction edges by internal photoemission were from 0.4 eV too low to 1.4 eV too high. These figures are from before hydrogen was tethered to the anions in the melt. The channel's gap, which the barrier for electrons subtracts, is unchecked, as are the density, the permittivity and the bonds.", "properties": {}}, "caveats": ["By our own rule, a cell is partly crystallised if its cations' strongest Bragg peak is over half a perfect crystal's. Glassy ones have 0.15 to 0.4 of it, and some lie between.", "The hybrid's gaps of these glasses can miss those of real films by about 2 eV either way. Silica's is 9.9 eV against a measured 8.9 (Afanas'ev and Stesmans, 2000)."], "quench_ps": 14.4, "partly_crystallised": false, "density_g_cm3": 6.776, "optical_permittivity_zz": 3.999, "gap_ev": {"r2scan": 4.428, "hse06": 5.529, "dielectric_dependent_pbe0": 6.303, "dielectric_dependent_pbe0_with_vibrations": 6.068}, "cations": {"Ta": {"anions_around": 5.75, "median_bond_angstrom": 1.963}, "Y": {"anions_around": 7.188, "median_bond_angstrom": 2.342}}, "largest_force_left_ev_angstrom": 0.054, "structure_from_learned_potential": {"lattice_angstrom": [[10.966, 0.0, 0.0], [0.0, 10.966, 0.0], [0.0, 0.0, 10.966]], "sites_fractional": [["Ta", 0.4907, 0.7793, 0.9125], ["O", 0.6281, 0.9424, 0.6552], ["O", 0.7923, 0.2654, 0.7911], ["O", 0.942, 0.6122, 0.6654], ["Ta", 0.5908, 0.3386, 0.2471], ["Y", 0.2807, 0.5018, 0.9428], ["Y", 0.3051, 0.223, 0.1586], ["Y", 0.884, 0.4065, 0.6563], ["O", 0.5344, 0.5239, 0.2802], ["O", 0.9634, 0.4331, 0.1901], ["O", 0.1135, 0.9081, 0.9899], ["Y", 0.8295, 0.109, 0.1471], ["O", 0.4654, 0.0592, 0.4876], ["O", 0.6861, 0.1674, 0.985], ["O", 0.343, 0.28, 0.5609], ["Y", 0.5078, 0.7156, 0.2084], ["Y", 0.6763, 0.1748, 0.4803], ["O", 0.883, 0.9261, 0.2334], ["Ta", 0.331, 0.4778, 0.2876], ["O", 0.112, 0.1788, 0.4803], ["O", 0.6947, 0.9774, 0.4238], ["O", 0.7096, 0.2082, 0.2762], ["O", 0.8616, 0.2399, 0.5372], ["O", 0.5787, 0.2119, 0.6621], ["O", 0.4787, 0.5196, 0.6226], ["Ta", 0.8045, 0.8626, 0.3709], ["O", 0.7132, 0.7533, 0.2768], ["O", 0.8581, 0.4707, 0.9322], ["Y", 0.2688, 0.765, 0.4259], ["Ta", 0.9786, 0.5281, 0.0556], ["Ta", 0.0531, 0.253, 0.9061], ["O", 0.6096, 0.7169, 0.0399], ["O", 0.4378, 0.6094, 0.8693], ["O", 0.0933, 0.4134, 0.9496], ["Ta", 0.9822, 0.9275, 0.8756], ["Ta", 0.4202, 0.2275, 0.7292], ["O", 0.0579, 0.083, 0.8257], ["Ta", 0.0792, 0.7038, 0.7283], ["O", 0.3463, 0.3712, 0.7892], ["O", 0.1211, 0.8688, 0.7539], ["Ta", 0.5248, 0.8796, 0.5183], ["O", 0.3147, 0.5525, 0.4467], ["O", 0.7139, 0.5229, 0.6633], ["O", 0.2638, 0.1145, 0.3221], ["O", 0.3441, 0.4287, 0.1115], ["Y", 0.2639, 0.0117, 0.8795], ["Y", 0.7718, 0.7877, 0.6771], ["O", 0.8607, 0.9723, 0.9874], ["O", 0.3718, 0.0323, 0.0668], ["O", 0.4682, 0.1394, 0.8708], ["O", 0.6434, 0.9846, 0.1526], ["O", 0.6861, 0.3884, 0.1079], ["Y", 0.1893, 0.7764, 0.126], ["O", 0.1995, 0.197, 0.979], ["Y", 0.6833, 0.0777, 0.7918], ["Ta", 0.3028, 0.1174, 0.4929], ["O", 0.9318, 0.7629, 0.8362], ["O", 0.6028, 0.4075, 0.8654], ["O", 0.953, 0.9873, 0.4589], ["O", 0.6302, 0.3576, 0.4207], ["O", 0.508, 0.2161, 0.1365], ["O", 0.1921, 0.3779, 0.2922], ["O", 0.1346, 0.6128, 0.0372], ["O", 0.3946, 0.8052, 0.5842], ["O", 0.0392, 0.2964, 0.7367], ["Y", 0.7701, 0.8138, 0.0826], ["O", 0.3816, 0.869, 0.8248], ["Ta", 0.569, 0.5437, 0.7611], ["Ta", 0.5391, 0.0651, 0.0458], ["Ta", 0.0861, 0.0301, 0.3589], ["O", 0.0683, 0.4564, 0.5223], ["Ta", 0.7436, 0.3388, 0.9441], ["O", 0.152, 0.8884, 0.2862], ["O", 0.6239, 0.7109, 0.7898], ["O", 0.3129, 0.6537, 0.2417], ["Y", 0.0095, 0.3322, 0.3622], ["O", 0.4569, 0.8364, 0.3585], ["O", 0.0087, 0.1485, 0.255], ["Y", 0.6437, 0.5469, 0.4682], ["O", 0.8513, 0.5065, 0.443], ["O", 0.4214, 0.3235, 0.312], ["O", 0.2078, 0.971, 0.501], ["O", 0.3016, 0.1037, 0.6939], ["O", 0.9137, 0.2387, 0.0065], ["O", 0.3814, 0.7768, 0.0505], ["Ta", 0.9889, 0.6128, 0.4701], ["O", 0.5968, 0.9354, 0.9241], ["O", 0.0679, 0.6535, 0.3317], ["Y", 0.2625, 0.4615, 0.6104], ["O", 0.8827, 0.7614, 0.4931], ["O", 0.1285, 0.7039, 0.563], ["O", 0.191, 0.5859, 0.772], ["O", 0.8626, 0.9757, 0.733], ["O", 0.6437, 0.7469, 0.5171], ["Y", 0.9908, 0.1123, 0.6276], ["O", 0.9068, 0.6748, 0.0926]]}, "structure_after_r2scan": {"lattice_angstrom": [[10.552, 0.133, -0.183], [0.133, 10.802, -0.099], [-0.183, -0.099, 11.489]], "sites_fractional": [["Ta", 0.4907, 0.7668, 0.9292], ["O", 0.6195, 0.9291, 0.6588], ["O", 0.8419, 0.3024, 0.8175], ["O", 0.9427, 0.6166, 0.6587], ["Ta", 0.5979, 0.3284, 0.2584], ["Y", 0.2754, 0.4678, 0.9379], ["Y", 0.3003, 0.2227, 0.1508], ["Y", 0.8894, 0.394, 0.6454], ["O", 0.5405, 0.5161, 0.2785], ["O", 0.97, 0.4563, 0.182], ["O", 0.1295, 0.9027, 0.9708], ["Y", 0.8257, 0.1268, 0.1431], ["O", 0.4585, 0.0565, 0.4925], ["O", 0.6797, 0.1686, 0.9695], ["O", 0.3426, 0.2819, 0.5523], ["Y", 0.5178, 0.7154, 0.2137], ["Y", 0.6716, 0.1671, 0.4914], ["O", 0.8971, 0.9511, 0.2458], ["Ta", 0.3355, 0.4794, 0.2774], ["O", 0.1017, 0.185, 0.4646], ["O", 0.6848, 0.9667, 0.4328], ["O", 0.7174, 0.1961, 0.2968], ["O", 0.8526, 0.2098, 0.5738], ["O", 0.5812, 0.2048, 0.6673], ["O", 0.4604, 0.5337, 0.6505], ["Ta", 0.816, 0.875, 0.3761], ["O", 0.7284, 0.7672, 0.2742], ["O", 0.8196, 0.5107, 0.9735], ["Y", 0.2564, 0.7643, 0.4169], ["Ta", 0.9838, 0.5475, 0.054], ["Ta", 0.0347, 0.2707, 0.885], ["O", 0.6223, 0.7135, 0.0524], ["O", 0.4443, 0.5935, 0.8932], ["O", 0.0488, 0.4449, 0.915], ["Ta", 0.9782, 0.9265, 0.8754], ["Ta", 0.4085, 0.2176, 0.7131], ["O", 0.0505, 0.0889, 0.836], ["Ta", 0.0889, 0.7078, 0.7245], ["O", 0.345, 0.3648, 0.7743], ["O", 0.1117, 0.8828, 0.7334], ["Ta", 0.5172, 0.8729, 0.5208], ["O", 0.3521, 0.541, 0.4427], ["O", 0.7057, 0.51, 0.6656], ["O", 0.2564, 0.1136, 0.3097], ["O", 0.3528, 0.4242, 0.1137], ["Y", 0.2667, 0.0106, 0.8629], ["Y", 0.7665, 0.7678, 0.6775], ["O", 0.8667, 0.9749, 0.9912], ["O", 0.3622, 0.0491, 0.0464], ["O", 0.4559, 0.1249, 0.8503], ["O", 0.6482, 0.9932, 0.1428], ["O", 0.7063, 0.3578, 0.1267], ["Y", 0.1833, 0.7763, 0.115], ["O", 0.1979, 0.2521, 0.9658], ["Y", 0.6775, 0.0656, 0.7895], ["Ta", 0.2916, 0.1266, 0.472], ["O", 0.9489, 0.753, 0.8384], ["O", 0.6053, 0.3938, 0.8704], ["O", 0.9523, 0.9887, 0.4566], ["O", 0.6278, 0.3525, 0.4304], ["O", 0.5145, 0.2127, 0.137], ["O", 0.1917, 0.3851, 0.286], ["O", 0.1604, 0.5923, 0.0463], ["O", 0.3772, 0.8099, 0.5778], ["O", 0.0613, 0.2915, 0.7213], ["Y", 0.7794, 0.8237, 0.0929], ["O", 0.3707, 0.8443, 0.8338], ["Ta", 0.5736, 0.5367, 0.7763], ["Ta", 0.5399, 0.0703, 0.0326], ["Ta", 0.0704, 0.0302, 0.3398], ["O", 0.0719, 0.4496, 0.5201], ["Ta", 0.7534, 0.3499, 0.9624], ["O", 0.1496, 0.8894, 0.2722], ["O", 0.6304, 0.7015, 0.807], ["O", 0.3101, 0.6546, 0.2441], ["Y", 0.0074, 0.3487, 0.3486], ["O", 0.4552, 0.8271, 0.3638], ["O", 0.0073, 0.1659, 0.2458], ["Y", 0.5734, 0.5355, 0.4891], ["O", 0.8583, 0.4951, 0.433], ["O", 0.4228, 0.3111, 0.3076], ["O", 0.1983, 0.9747, 0.4801], ["O", 0.2736, 0.1047, 0.6769], ["O", 0.9164, 0.2511, 0.0149], ["O", 0.3896, 0.7849, 0.064], ["Ta", 0.982, 0.6111, 0.477], ["O", 0.5954, 0.9278, 0.9259], ["O", 0.0671, 0.6595, 0.3514], ["Y", 0.2615, 0.4736, 0.6072], ["O", 0.8762, 0.7658, 0.4978], ["O", 0.1466, 0.6811, 0.5685], ["O", 0.2011, 0.5901, 0.7809], ["O", 0.8579, 0.9641, 0.7395], ["O", 0.6306, 0.7271, 0.5276], ["Y", 0.0253, 0.0927, 0.6265], ["O", 0.9566, 0.7161, 0.0944]]}, "run_times": ["r²SCAN and HSE06 on the channel in our DFT code, 2 runs (3 to 12 atoms): 24 to 45 s each on 16 vCPUs (AMD EPYC, Intel Xeon).", "melt, quench and vibrations of the glass with PET-MAD, 6 runs (96 atoms): 1,339 to 1,531 s each on 4 vCPUs (AMD EPYC).", "r²SCAN relaxation of the glass in our DFT code, 6 runs (96 atoms): 94 to 526 s each on 16 vCPUs (AMD EPYC, Intel Xeon).", "levels of the glass in our DFT code, once with HSE06 and twice with dielectric-dependent PBE0, 6 runs (96 atoms): 187 to 313 s each on 16 vCPUs (AMD EPYC, Intel Xeon).", "melt and quench of the film with PET-MAD, 16 runs (126 atoms): 1,295 to 3,818 s each on 4 vCPUs (AMD EPYC).", "relaxation of the sheet on the film with PET-MAD and D3, 16 runs (162 atoms): 469 to 949 s each on 4 vCPUs (AMD EPYC).", "r²SCAN+rVV10 relaxation of the stack in our DFT code, 16 runs (162 atoms): 74 to 158 s each on 16 vCPUs (AMD EPYC)."]}